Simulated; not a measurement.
{"formula": "AuSiTe", "space_group": "Pnma", "property": "band gap", "method": {"name": "HSE06, without phonons or spin–orbit coupling, but for the values that name the coupling", "program": "dft", "known_error": "In our tests HSE06 closed several narrow gaps, of up to 0.3 eV, and an optical one of 0.75 eV. A zero can also be false where the real crystal has a lower symmetry."}, "notes": ["The calculation keeps the crystal's symmetry, so it could miss a gap that needs orbitals or charges to order, or atoms to pair."], "structure": {"cell": {"a": 6.353, "b": 4.106, "c": 11.929}, "sites": [["Au", "4c", 0.0594, 0.25, 0.0684], ["Si", "4c", 0.3338, 0.25, 0.655], ["Te", "4c", 0.4348, 0.25, 0.8593]], "relaxed_in": "r²SCAN+rVV10", "starting_structure": "a calculated one from the Open Quantum Materials Database"}, "values": {"band_gap_eV": 0.0, "band_gap_with_spin_orbit_eV": 0.0}, "ground_state": {"method": "r²SCAN+rVV10", "program": "dft", "energy_above_hull_meV_per_atom": 73, "band_gap_eV": 0.0, "band_gap_with_spin_orbit_eV": 0.0, "magnetic_order": "none"}, "notes_on_the_results": {"notes": ["When HSE06 is made self-consistent with spin–orbit coupling, there is still no gap."]}, "run_times": {"this_property": ["HSE06 single point with band energies (12 atoms, 64 k-points, bands at 5 k-points): 24 s on 16 vCPUs (AMD EPYC).", "r²SCAN+SOC single point with band energies (12 atoms, 96 k-points, with a search for the band edges over many further k-points): 25 s on 16 vCPUs (AMD EPYC).", "HSE06+SOC single point with band energies (12 atoms, 64 k-points, bands at 2 k-points): 3.9 min on 32 vCPUs (AMD EPYC).", "r²SCAN single point (12 atoms, 30 k-points): 9 s on 4 vCPUs (AMD EPYC).", "r²SCAN single point (12 atoms, 288 k-points): 10 s on 16 vCPUs (AMD EPYC).", "r²SCAN single point with band energies (12 atoms, 168 k-points, bands at 150 k-points): 9 s on 16 vCPUs (AMD EPYC).", "Together these used 2.4 vCPU-hours."]}}